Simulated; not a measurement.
{"formula": "CaLa3Ir", "space_group": "C2", "property": "Bader charges", "method": {"name": "r²SCAN, with Bader's analysis of the density", "program": "our DFT code", "known_error": "In our tests on over 100 crystals, our DFT code's and VASP's mean charges of an element differed by 0.01 e in the median, and by about 0.3 e at most, in perchlorates, where our DFT code's match a calculation with all the electrons."}, "notes": ["Sites are numbered by element in the order of the structure's list, and are given only where an element's atoms differ by 0.05 e or more.", "A Bader charge is not an oxidation state: in a salt it's usually smaller, and in an alloy it also counts how the atoms share the space.", "Our own script averages the atoms' charges, and gives any maximum of the density on a bond between two like atoms of a non-metal or metalloid to those atoms.", "Electrons between the atoms, as in an electride, count as an atom's unless the density has a maximum there.", "The values leave out spin–orbit coupling."], "caution": "The crystal's structure or ground state is in some doubt; see the notes after the results.", "structure": {"cell": {"a": 8.635, "b": 12.761, "c": 7.663, "beta": 124.17}, "sites": [["Ca", "4c", 0.2282, 0, 0.3041], ["La", "4c", 0.0662, 0.2527, 0.7985], ["La", "4c", 0.0665, 0.7036, 0.2937], ["La", "4c", 0.2285, 0.9553, 0.8045], ["Ir", "2a", 0, 0.8422, 0], ["Ir", "2b", 0, 0.1059, 0.5]], "relaxed_in": "r²SCAN", "starting_structure": "a calculated one from the Alexandria database"}, "values": {"mean_charges_e": {"Ca": 1.14, "La": 0.45, "Ir": -2.5}, "charges_of_unlike_sites_e": {"La1": 0.49, "La2": 0.39, "La3": 0.48, "Ir1": -2.53, "Ir2": -2.47}, "mean_basin_volumes_Å3": {"Ca": 19.3, "La": 38.9, "Ir": 38.8}}, "ground_state": {"method": "r²SCAN", "program": "our DFT code", "energy_above_hull_meV_per_atom": 29, "magnetic_order": "ferromagnetic"}, "notes_on_the_results": {"notes": ["The remaining notes are on the crystal's structure and ground state.", "DFT often gives a metal weak moments that the real one lacks, so this one's may not be real."]}, "run_times": {"this_property": ["Our DFT code, r²SCAN single point with Bader charges (10 atoms, 256 k-points, spin-polarised): 3.4 min on 16 vCPUs (Intel Xeon)."]}}